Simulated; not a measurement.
{"formula": "Pd12CuSn3", "space_group": "P4/mmm", "property": "optical response and colour of a metal", "method": {"name": "r²SCAN", "program": "dft", "known_error": "In our tests on 21 metals, its reflectance near 633 nm missed the measured one by 4 percentage points in the median, but by 19 to 28 in copper, TiN and AuAl₂, and in an earlier test by 38 in VN."}, "notes": ["The spectrum is that of independent particles, without local fields or spin–orbit coupling. The free electrons' damping isn't calculated, but taken as 0.1 eV. The transitions between bands are smeared by 0.1 eV, and their lifetimes, which would smooth peaks and dips, are left out.", "A reflectance is a flat surface's at normal incidence, and the colour is that of its mirror reflection in daylight. They and ε are means over polarisations. The film is free-standing and has that mean ε, and the sunlight is AM1.5G. The sphere is far smaller than the wavelength, and a value for a range is a mean over photon energy.", "The lowest plasmon is taken as the first energy at which ε₁ rises through zero with an ε₂ under 2, or under 5 if that zero is sharp."], "values": {"unscreened_plasma_energy_of_free_electrons_eV": 2.91, "least_unscreened_plasma_energy_over_polarisations_eV": 2.61, "polarisation_of_plasmon_and_onset": "across c", "lowest_plasmon_eV": null, "interband_onset_eV": null, "reflectance_percent": {"450 nm": 61, "550 nm": 62, "633 nm": 64, "650 nm": 65}, "permittivity_at_633_nm": {"ε1": -8.6, "ε2": 24}, "interband_ε2": {"0.5 eV": 88, "0.75 eV": 60, "1 eV": 42, "1.25 eV": 43, "1.5 eV": 41, "2 eV": 24, "3 eV": 11, "5 eV": 6.2}, "plasmonic_quality_−ε1/ε2_at_633_nm": 0.35, "colour_CIELAB": {"L*": 83, "a*": 0, "b*": 2, "C*": 2}, "sunlight_absorbed_by_an_opaque_piece_percent": 35, "daylight_through_a_10_nm_film_percent": 19, "width_of_hyperbolic_range_eV": 0.0, "absorption_of_a_small_sphere_in_water_um2_per_um3": {"400 to 700 nm": 15, "700 to 1350 nm": 3.6}, "mean_interband_ε2_from_800_to_2500_nm": 51}, "structure": {"cell": {"a": 3.994, "c": 15.621}, "sites": [["Pd", "1a", 0, 0, 0], ["Pd", "1b", 0, 0, 0.5], ["Pd", "2g", 0, 0, 0.2454], ["Pd", "4i", 0, 0.5, 0.1175], ["Pd", "4i", 0, 0.5, 0.3718], ["Cu", "1c", 0.5, 0.5, 0], ["Sn", "1d", 0.5, 0.5, 0.5], ["Sn", "2h", 0.5, 0.5, 0.2414]], "relaxed_in": "r²SCAN", "starting_structure": "a calculated one from the Alexandria database"}, "ground_state": {"method": "r²SCAN", "program": "dft", "energy_above_hull_meV_per_atom": 29, "magnetic_order": "none"}, "notes_on_the_results": {"notes": ["The free electrons' plasma energy is 2.91 eV (3.0 across c and 2.6 along c). The plasmon is given for light polarised across c, where the crystal conducts best. That polarisation's ε₁ first rises through zero at 1.08 eV, but with an ε₂ of 38 that is too damped to count as a plasmon. That polarisation has no plasmon up to 24 eV.", "For light polarised across c, the ε₂ of the transitions between bands is already over 1 at 0.3 eV, the lowest energy that is looked at, so no onset is given.", "The absorption of a small sphere of it in water has no strong, clear peak between 0.5 and 5 eV, but rises to 78 μm² per μm³ by 5 eV. The sphere's plasmon needs ε₁ near −3.5 and a small ε₂.", "From 1.30 eV to 1.39 eV, ε₁ is negative for one polarisation and positive for another, and that is the widest of several such stretches. But to count as hyperbolic it has to be larger in size than ε₂ in both, and no such range is 0.05 eV wide. Within that stretch it comes nearest at 1.34 eV, where ε is 2.2 + 44i across c and −2.5 + 48i along c."]}, "run_times": {"this_property": ["r²SCAN single point with independent-particle optics (16 atoms, 256 k-points, 128-point k-mesh for the optics, 276 bands, k·p interpolation between the k-points): 5.5 min on 4 vCPUs (Intel Xeon)."]}}